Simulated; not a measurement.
{"formula": "La4IrCu", "space_group": "P2_1/m", "property": "plasma frequency and Fermi velocity", "method": {"name": "r²SCAN", "program": "The DFT code and BoltzTraP2 26.3.1", "known_error": "In our tests on 28 metals, its plasma frequencies missed the measured ones by 13% in the median and were mostly too high, most of all in the magnets Fe and FeSn, at 1.7 and 2.6 times the measured."}, "notes": ["BoltzTraP2 interpolated the bands from 3287 irreducible k-points. The sums over the Fermi surface are at 300 K, without spin–orbit coupling. The plasma frequency is Drude's, unscreened. All electrons are taken to have one mean free path λ, which isn't calculated. Correlations that make electrons heavier are left out."], "values": {"plasma_frequency_eV": 2.77, "rms_fermi_velocity_1e5_m_per_s": 2.73, "resistivity_times_mean_free_path_1e-16_ohm_m2": 19.1, "lowest_plasma_frequency_eV": 2.32, "highest_plasma_frequency_eV": 3.26, "resistivity_times_mean_free_path_along_best_axis_1e-16_ohm_m2": 14.2, "resistivity_times_mean_free_path_along_worst_axis_1e-16_ohm_m2": 26.8}, "structure": {"cell": {"a": 6.558, "b": 7.189, "c": 7.974, "beta": 108.35}, "sites": [["La", "2e", 0.0594, 0.25, 0.3825], ["La", "2e", 0.0607, 0.25, 0.8965], ["La", "4f", 0.492, 0.0034, 0.758], ["Ir", "2e", 0.7349, 0.25, 0.0576], ["Cu", "2e", 0.7154, 0.25, 0.5559]], "relaxed_in": "r²SCAN", "starting_structure": "a calculated one from the Alexandria database"}, "ground_state": {"method": "r²SCAN", "program": "dft", "energy_above_hull_meV_per_atom": 43, "magnetic_order": "none"}, "notes_on_the_results": {"notes": ["The plasma frequency is 3.26 eV at 15° from the normal to the ab plane, 2.64 at 15° from a and 2.32 along b, with a root mean square of 2.77. On their own k-mesh, these sums have 1.17 states per eV and atom at the Fermi level.", "The resistivity times λ is 14.2 × 10⁻¹⁶ Ω m² at 17° from the normal to the ab plane, 20.4 at 17° from a and 26.8 along b, with a harmonic mean of 19.1."]}, "run_times": {"this_property": ["r²SCAN single point with band energies, 12 runs (12 atoms, 150 k-points): from 21 s (bands at 66 k-points) to 84 s (bands at 1,096 k-points) on 16 vCPUs (AMD EPYC), summing to 8.7 min.", "BoltzTraP2, band interpolation and Boltzmann transport, 4 runs (12 atoms, 9 bands): from 3 s (66 irreducible k-points) to 7 s (1,195 irreducible k-points) on 4 vCPUs (AMD EPYC), summing to 17 s.", "BoltzTraP2, band interpolation and Boltzmann transport (12 atoms, 9 bands, 3,287 irreducible k-points): 27 s on 32 vCPUs (Intel Xeon).", "Together these used 2.6 vCPU-hours."]}}